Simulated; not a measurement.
{"formula": "Pd2AuIn2", "space_group": "P4/mbm", "property": "relaxed structure and formation energy", "method": {"name": "r²SCAN", "program": "dft", "known_error": "On alloys and other crystals with few anions or none in our tests, it missed measured formation enthalpies by 0.05 eV per atom and volumes by 1.5% on average. Its competing phases and elements may have used any of our builds. Put on one zero, their energies agreed within 0.13 meV per atom in nine of ten, but about one magnetic run in fifty ended in another state."}, "notes": ["A learned potential took the relaxation's first steps, and DFT finished it. No distortion of lower symmetry was looked for, except any that an order of spins or orbitals brings, so the crystal may be unstable against one.", "The values with spin–orbit coupling rest on a further run, with no atom moved. All the others leave it out.", "The hull is built from a list of measured and predicted phases of these elements, in the same method. Most of those were relaxed by a learned potential and then loosely by DFT, which in a few left the potential's cell as it was.", "In our tests the cohesive energies of 22 transition metals missed by 0.4 eV per atom on average, and a compound carries its elements' errors in proportion.", "The states at the Fermi level are averaged over about 0.1 eV.", "The formation energy is relative to fcc Pd (ferromagnetic in r²SCAN, unlike the real metal; the moments lower that metal by about 10 meV per Pd atom), fcc Au and tetragonal In."], "caution": "Some of these results are doubtful; see the notes after them.", "structure": {"cell": {"a": 7.393, "c": 3.33}, "sites": [["Pd", "4g", 0.1387, 0.6387, 0], ["Au", "2a", 0, 0, 0], ["In", "4h", 0.3389, 0.8389, 0.5]], "relaxed_in": "r²SCAN", "before_relaxation": {"source": "a calculated one from the Alexandria database", "space_group": "P4/mbm", "cell": {"a": 7.442, "c": 3.386}, "sites": [["Pd", "4g", 0.1382, 0.6382, 0], ["Au", "2a", 0, 0, 0], ["In", "4h", 0.3383, 0.8383, 0.5]]}}, "values": {"formation_energy_eV_per_atom": -0.439, "energy_above_hull_meV_per_atom": 39, "cohesive_energy_eV_per_atom": 3.72, "band_gap_eV": 0.0, "states_at_fermi_level_per_eV_per_atom": 0.34, "unenhanced_sommerfeld_coefficient_mJ_per_K2_per_mol_of_atoms": 0.8, "density_g_per_cm3": 11.67, "volume_Å3_per_atom": 18.2, "magnetic_order": "none", "formation_energy_with_spin_orbit_eV_per_atom": -0.431, "band_gap_with_spin_orbit_eV": 0.0, "states_at_fermi_level_with_spin_orbit_per_eV_per_atom": 0.35, "dimensions_of_bonding": 3, "is_polar": false, "nearest_neighbours_Å": {"Pd–In": 2.67, "Pd–Au": 2.86}, "neighbours": {"Pd": "6 In (2 at 2.67 and 4 at 2.78 Å), 2 Au at 2.86 Å and 1 Pd at 2.90 Å", "Au": "4 Pd at 2.86 Å, 8 In at 3.24 Å and 2 Au at 3.33 Å", "In": "6 Pd (2 at 2.67 and 4 at 2.78 Å) and 4 Au at 3.24 Å"}, "shortest_distances_of_other_pairs_Å": {"In–In": 3.33}, "lowest_mixture_of_other_formulas": [{"formula": "Pd2AuIn", "space_group": "P4/mmm", "share_of_atoms": 0.533, "formation_energy_eV_per_atom": -0.478, "structure_is_from": "OQMD"}, {"formula": "Pd2In3", "space_group": "P-3m1", "share_of_atoms": 0.333, "formation_energy_eV_per_atom": -0.556, "structure_is_from": "the Materials Project"}, {"formula": "AuIn", "space_group": "Cmcm", "share_of_atoms": 0.133, "formation_energy_eV_per_atom": -0.28, "structure_is_from": "our own calculations"}], "energy_above_that_mixture_meV_per_atom": 39}, "notes_on_the_results": {"notes": ["In a separate calculation of its elastic constants at 0 K, a strain lowered the structure's energy, so it came out mechanically unstable. These values are for it undistorted.", "Another structure of this formula, one from Alexandria in space group Cmc2_1, lies 8 meV per atom below the crystal. That structure has a formation energy of −0.447 eV per atom and 18.1 Å³ per atom, and is listed with 10 atoms in its primitive cell. On its own mesh of k-points, that structure's gap is zero in r²SCAN.", "No lower state came from starting with parallel spins."]}, "run_times": {"relaxation_and_ground_state": ["The learned potential PET-MAD, first guess at the structure, which DFT may not use (10 atoms): 13 s on 4 vCPUs (AMD EPYC).", "r²SCAN single point, 5 runs (10 atoms): from 12 s (192 k-points, light settings) to 26 s (192 k-points, spin-polarised, light settings) on 4 vCPUs (Intel Xeon), summing to 1.7 min.", "r²SCAN relaxation, 2 runs (10 atoms): 9 s (275 k-points, 6 steps) and 16 s (500 k-points, 5 steps) on 16 vCPUs (Intel Xeon).", "r²SCAN single point with band energies (10 atoms, 252 k-points, bands at 148 k-points): 12 s on 16 vCPUs (Intel Xeon).", "r²SCAN single point with density of states (10 atoms, 108 k-points, 864-point k-mesh for the density of states): 37 s on 4 vCPUs (Intel Xeon).", "r²SCAN+SOC single point with density of states (10 atoms, 108 k-points, 864-point k-mesh for the density of states): 28 s on 16 vCPUs (Intel Xeon).", "Together these used 27 vCPU-minutes."]}}